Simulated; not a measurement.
{"formula": "Ba(O2)3", "space_group": "C2/c", "property": "thermal expansion", "method": {"name": "the quasi-harmonic approximation to first order (Grüneisen's relation), by finite displacements in r²SCAN", "program": "The DFT code for the forces and stresses, with our own scripts for the phonons and their sums", "known_error": "In our test of r²SCAN on 31 insulators without moments, mostly simple and all bonded in three dimensions, the mean coefficient near 300 K was typically 9% from the measured one, and nine in ten were within 20%, while the seven whose axes were compared, all uniaxial, were typically 1 × 10⁻⁶/K off along an axis and 4 at worst, which a crystal that expands more may exceed."}, "notes": ["The phonons are frozen waves at 3 special wavevectors, in supercells of up to 28 atoms, with the crystal pulled and pushed by up to 0.8%.", "The modes and the stiffness are kept as at 0 K, so above 300 K a real crystal's coefficient usually rises further than these do.", "The listed modes are at the volume of 0 K, and their Grüneisen parameters are for pressure from all sides. A single mode's is less sure than a group's, above all at a low frequency.", "Left out are defects, melting and other changes of phase, and any anharmonicity beyond the modes' shift with strain.", "The spins are held in their order of 0 K at every temperature, so the change of volume as that order is lost, as in Invar, is left out too, as is their heat capacity.", "Heat's excitation of an ion's low-lying d or f levels isn't calculated, so where such levels are unequally filled the axes can be far off.", "A mean coefficient is over the directions, and at one temperature unless a range is named. The bulk moduli are Reuss's bound. Those at 0 and 300 K are the static lattice's at those temperatures' volumes, so they have only the softening that comes from swelling. The modes are grouped by frequency, and their Grüneisen parameters are weighted by heat capacity. Those, the thermal pressures and any compliances are at the volume of 0 K with zero-point motion, and the mean coefficient is the thermal pressure over three times the modulus there.", "Wavevectors q are in the reciprocal axes of the conventional cell.", "The remaining notes are on the crystal's structure and ground state.", "Where the moments lie on non-metals, the gap in r²SCAN can be far narrower than a hybrid functional's.", "r²SCAN can choose the wrong magnetic order, or give one to a crystal that really has none."], "caution": "Some of these results are doubtful; see the notes after them.", "structure": {"cell": {"a": 9.588, "b": 5.938, "c": 8.003, "beta": 91.53}, "sites": [["Ba", "4e", 0, 0.2201, 0.25], ["O", "8f", 0.0428, 0.4343, 0.9582], ["O", "8f", 0.1602, 0.0599, 0.5329], ["O", "8f", 0.2082, 0.153, 0.6643]], "relaxed_in": "r²SCAN", "starting_structure": "a calculated one from the Materials Project"}, "values": {"mean_linear_expansion_at_300_K_1e-6_per_K": 49, "expansion_by_axis_at_300_K_1e-6_per_K": {"a": 92, "b": 48, "c": 11.6}, "principal_expansions_at_300_K_1e-6_per_K": [-22, 48, 123], "mean_linear_expansion_by_temperature_1e-6_per_K": {"100 K": 36, "200 K": 47, "300 K": 49, "400 K": null, "500 K": null, "700 K": null, "1000 K": null, "1300 K": null}, "mean_linear_expansion_from_300_to_1000_K_1e-6_per_K": null, "fully_quasi_harmonic_expansion_at_300_K_1e-6_per_K": null, "mean_gruneisen_parameter_at_300_K": 1.5, "mean_frequency_by_third_of_the_modes_cm-1": {"lowest": 73, "middle": 155, "highest": 691}, "gruneisen_parameter_by_third_of_the_modes": {"lowest": 1.4, "middle": 1.6, "highest": 1.4}, "part_of_mean_expansion_by_third_of_the_modes_1e-6_per_K": {"lowest": 18.1, "middle": 20.9, "highest": 10.4}, "thermal_pressure_at_300_K_MPa_per_K": 3.1, "zero_point_swelling_percent_of_volume": 1.52, "volume_at_300_K_Å3_per_atom": 17.06, "density_at_300_K_g_per_cm3": 3.24, "static_bulk_modulus_GPa": 24, "bulk_modulus_at_0_K_GPa": 21, "bulk_modulus_at_300_K_GPa": 14, "heat_capacity_at_constant_pressure_at_300_K_J_per_K_mol_atoms": 22.0, "specific_heat_at_300_K_J_per_g_K": 0.659, "calculated_wavevectors": [{"at": "q = (0, 0, 1/2)", "percent_of_zone": 25.0, "modes_as_cm-1_and_gruneisen_parameter": [[33, 0.7], [33, 0.7], [40, -0.9], [40, -0.9], [57, -0.5], [57, -0.5], [70, 0.7], [70, 0.7], [87, 0.8], [87, 0.8], [94, 1.4], [94, 1.4], [107, 1.6], [107, 1.6], [109, 4.1], [109, 4.1], [142, 1.6], [142, 1.6], [146, 1.5], [146, 1.5], [156, 1.8], [156, 1.8], [169, 1.5], [169, 1.5], [187, 2.75], [187, 2.75], [188, 1.04], [188, 1.04], [198, 3.12], [198, 3.12], [271, 1.64], [271, 1.64], [284, 0.72], [284, 0.72], [330, 0.56], [330, 0.56], [1182, -0.03], [1182, -0.03], [1205, 0.01], [1205, 0.01], [1376, -0.07], [1376, -0.07]]}, {"at": "q = (1/2, 1/2, 1/2)", "percent_of_zone": 50.0, "modes_as_cm-1_and_gruneisen_parameter": [[27, -0.9], [31, 3.4], [38, 3.5], [47, -2.1], [60, 0.9], [71, 1.0], [77, 1.6], [77, 0.1], [83, 0.6], [86, 2.0], [99, 1.2], [105, 1.8], [109, 3.4], [110, 2.4], [119, 1.4], [121, 1.4], [129, 2.4], [136, 0.9], [138, 1.6], [140, 2.0], [145, 1.5], [158, 1.1], [159, 1.6], [161, 1.3], [185, 1.0], [188, 2.71], [190, 2.7], [194, 1.02], [199, 3.1], [199, 3.13], [267, 1.49], [270, 1.58], [275, 0.77], [282, 0.96], [330, 0.55], [330, 0.58], [1183, 0.0], [1184, -0.01], [1195, 0.04], [1220, 0.0], [1362, -0.07], [1373, -0.09]]}, {"at": "q = (1, 0, 1/2)", "percent_of_zone": 25.0, "modes_as_cm-1_and_gruneisen_parameter": [[33, 3.8], [33, 3.8], [62, 0.4], [62, 0.4], [65, 1.8], [65, 1.8], [80, 1.2], [80, 1.2], [86, 1.9], [86, 1.9], [102, 1.3], [102, 1.3], [109, 3.7], [109, 3.7], [123, 1.1], [123, 1.1], [134, 1.4], [134, 1.4], [138, 1.6], [138, 1.6], [147, 1.8], [147, 1.8], [155, 1.4], [155, 1.4], [190, 2.65], [190, 2.65], [190, 0.99], [190, 0.99], [198, 3.24], [198, 3.24], [268, 1.49], [268, 1.49], [279, 0.95], [279, 0.95], [330, 0.56], [330, 0.56], [1183, -0.01], [1183, -0.01], [1217, 0.0], [1217, 0.0], [1362, -0.06], [1362, -0.06]]}]}, "ground_state": {"method": "r²SCAN", "program": "dft", "energy_above_hull_meV_per_atom": 76, "magnetic_order": "ferromagnetic", "kind_of_order_is_decided_in_this_method": false}, "notes_on_the_results": {"notes": ["As a check, a set that samples the zone more coarsely (2 special wavevectors, in supercells of up to 28 atoms) gives a mean coefficient of 45.7 × 10⁻⁶/K and a mean Grüneisen parameter of 1.39, both at 300 K. In one direction the two sets' coefficients differ by up to 7.8 × 10⁻⁶/K. Both sets were chosen from the lattice alone, since none of the learned potentials could guide the choice.", "By 400 K its length in one direction has changed by over 1.7%, beyond which this first-order theory isn't trusted. At face value, and if the crystal stays solid, its mean coefficients in 10⁻⁶/K are 50.4 at 400 K, 50.9 at 500 K, 51.3 at 700 K, 51.6 at 1000 K, 51.6 at 1300 K and an average of 51.1 from 300 to 1000 K, none of which is counted as a result.", "The full quasi-harmonic approximation, which lets the crystal soften as it swells, runs away by 300 K. So the first-order values are less sure than usual, above all along an axis. Here the full approximation takes each frequency as a straight line in the strain. In our test on seven cubic crystals, a fifth to a third of its rise over the first-order value came from that simplification.", "In the coarser set of wavevectors, the Grüneisen parameters of the groups of modes differ by up to 0.35, and their mean frequencies by up to 2%.", "Modes with a negative Grüneisen parameter cancel 4% of what the rest adds to the mean coefficient. In the coarser set that share is 6%.", "In so low a symmetry the expansion's principal directions needn't be the cell's axes. That of the lowest coefficient lies at 63° to a, 90° to b and 29° to c, and that of the highest at 27° to a, 90° to b and 61° to c. At the rate that holds at 300 K, β changes by +6.91° for each 1000 K.", "In DFT the crystal has no imaginary mode at the wavevectors that were calculated for these numbers, at the volume that it has at rest. But in the learned potential PET-OMat, which relaxes the structure in place of DFT, the crystal doesn't keep its structure. None of the distortions that DFT tried, which a separate search in learned potentials chose and which were frozen in with nothing relaxed, lowers its energy by as much as 0.3 meV per atom. If it has a very soft mode after all, so few wavevectors miss what that adds.", "Its harmonic spectrum, by frozen waves, leaves it unsettled whether any mode is imaginary.", "The remaining notes are on the crystal's structure and ground state.", "Started from a learned potential's guess instead, DFT relaxes the crystal into another form, with space group Cc and 15.89 Å³ per atom, which is 4 meV per atom lower.", "Another structure of this formula, one from the Materials Project in space group Pbca, lies 5 meV per atom below the crystal."]}, "run_times": {"this_property": ["The learned potential PET-OMat, relaxation (14 atoms): 14 s on 4 vCPUs (AMD EPYC).", "The learned potential PET-OMat, search for soft phonons and shears in small supercells, with nothing relaxed (14-atom unit cell, 6 irreducible q-points): 37 s on 4 vCPUs (AMD EPYC).", "The learned potential PET-MAD, search for soft phonons and shears in small supercells, with nothing relaxed (14-atom unit cell, 6 irreducible q-points): 45 s on 4 vCPUs (AMD EPYC).", "r²SCAN single point, 404 runs (spin-polarised): from 6 s (14 atoms, 240 k-points) to 1.8 min (28 atoms, 140 k-points) on 16 vCPUs, summing to 6.4 h.", "Together these used 102 vCPU-hours."]}}